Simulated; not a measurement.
{"formula": "Al4SbAs3", "space_group": "P-43m", "property": "point defect", "of": {"defect": "C on Sb's site"}, "method": {"name": "HSE06 supercell at one k-point, with the atoms held where r²SCAN+rVV10 left them after a search in PBEsol, and corrected for its size", "program": "VASP 6.6.1, with our DFT code for the band gap and the permittivities, and pydefect 0.10.1 for the correction", "known_error": "Only two deep acceptors' levels were checked, which were 0.06 and 0.13 eV deeper than measured."}, "notes": ["Charges from +1 to −1 were calculated, in a supercell of 48 atoms whose images lie 10.0 Å apart. There, at one mean-value k-point, away from Γ, VASP relaxed seven defect structures with PBEsol, and then, with r²SCAN+rVV10, the best at each charge that the defect held. A relaxation stops, often at its first step in the second functional, once it is predicted to gain under 4 meV more in the first or 8 meV in the second, and that gain is counted. One that runs out of steps may have up to 50 meV left. The size correction (after Kumagai and Oba) uses a static permittivity of 10.7.", "Only the nearest neighbours are listed, so longer bonds may be left out.", "A shallow level's depth isn't the hybrid's own, since the model takes its mass and permittivity from the study in r²SCAN.", "The remaining notes are on the crystal's structure and ground state.", "Without spin–orbit coupling, a narrow gap in r²SCAN+rVV10 of a compound of Sb, Te, Hg or Tl can be too wide as well as too narrow.", "With spin–orbit coupling a gap in r²SCAN+rVV10 is usually too narrow, so it needn't be nearer the real one than the gap without."], "caution": "Some of these results are doubtful; see the notes after them.", "structure": {"cell": {"a": 5.79}, "sites": [["Al", "4e", 0.2591, 0.2591, 0.2591], ["Sb", "1a", 0, 0, 0], ["As", "3c", 0, 0.5, 0.5]], "relaxed_in": "r²SCAN+rVV10", "starting_structure": "an ordered model of a disordered alloy, made by putting other elements into a structure from the Materials Project or the Crystallography Open Database and relaxing it with the learned potential PET-OMat"}, "values": {"host_band_gap_eV": 1.36, "stable_charges": [0, -1], "transition_levels": [{"charges": "0/-1", "above_valence_band_eV": 0.08, "below_conduction_band_eV": 1.28, "kind": "shallow acceptor"}]}, "ground_state": {"method": "r²SCAN+rVV10", "program": "our DFT code", "energy_above_hull_meV_per_atom": 30, "magnetic_order": "none"}, "repeats": [{"of": "the study of a defect in HSE06", "report": ["Our DFT code repeated one HSE06 run for each charge that counts, on the structure that was picked from VASP's runs, with its own PAW files. Counting from the valence-band top, it has (0/−1) shallow, about 0.077 eV from the valence-band top by a hydrogen-like model (shallow, about 0.077 eV from the valence-band top by a hydrogen-like model). VASP's values are in brackets. Any hydrogen-like estimate comes from our DFT code's own mass. The gap, the step from the supercell's k-point to the true valence-band top and the permittivity weren't repeated. Our DFT code's orbitals weren't examined, so VASP's runs decide which states count. A shallow level is a hydrogen-like estimate, and the search for a deeper state wasn't repeated.", "VASP finds no donor level, and the states that our DFT code repeated give none.", "The repeat doesn't remove any doubt that the notes give."], "run_times": {"this_calculation": ["Our DFT code, HSE06 single point, 2 runs (48 atoms, 1 k-point): 36 s (charged cell) and 38 s on 16 vCPUs (AMD EPYC).", "pydefect, finite-size charge corrections: 2 s on 4 vCPUs (Intel Xeon).", "Our DFT code, r²SCAN+rVV10 single point with band energies (8 atoms, 5×5×5 k-mesh, bands at 26 k-points): 10 s on 4 vCPUs (AMD EPYC).", "Together these used 21 vCPU-minutes."]}}], "notes_on_the_results": {"notes": ["VASP then ran HSE06 on two of the defect's structures and on the perfect cell, with the atoms held. Those are the states that were stable in r²SCAN or might become so, and the hybrid hasn't tested any other charge. The valence-band top is the perfect cell's highest level, moved by r²SCAN's step from its k-point to the true top, and the gap of 1.4 eV is HSE06's by our DFT code. These values leave out spin–orbit coupling, which narrows the ground state's gap by 0.14 eV.", "As the Fermi level rises through the gap, the defect's charge goes from 0 to −1. (0/−1) is shallow: no deeper state of its hole was found, and a hydrogen-like model with a calculated band mass of 0.64 free-electron masses binds it by roughly 0.077 eV. No positive state was found to be stable in the gap.", "Counting from the valence-band top, the study from r²SCAN+rVV10's energies, in the same gap, has (0/−1) shallow, about 0.077 eV from the valence-band top by a hydrogen-like model.", "At a charge of −1, it has 4 Al at 2.02 Å, where Sb had 4 Al at 2.60 Å.", "In HSE06 some of the charge is in a band at a charge of 0, so that state is left out.", "These further numbers aren't settled. A state at a charge of 0 isn't counted, since some of the charge is in a band. If it is counted, then by HSE06's own states, at 0 and −1, (0/−1) lies 0.10 eV inside the valence band. The energy of so spread a hole depends on the cell. At its one k-point, the perfect crystal's highest filled level lies 0.47 eV below the valence-band top, and the hole gains up to 0.11 eV by exchange with itself."]}, "run_times": {"this_property": ["Our DFT code, r²SCAN single point, 2 runs (8 atoms): 7 s (54 k-points) and 8 s (256 k-points) on 4 vCPUs (AMD EPYC).", "Our DFT code, r²SCAN single point with band energies, 3 runs (8 atoms): from 5 s (54 k-points, bands at 2 k-points) to 8 s (54 k-points, bands at 19 k-points) on 4 vCPUs (AMD EPYC), summing to 19 s.", "Our DFT code, HSE06 single point with band energies (8 atoms, 5×5×5 k-mesh, bands at 1 k-point): 29 s on 16 vCPUs (AMD EPYC).", "Our DFT code, r²SCAN DFPT Γ-point phonons, permittivity and Born charges with their ground state (8 atoms, 108 k-points, 500-point k-mesh for the density and further k-points of its own for the field's response): 20 s on 16 vCPUs (AMD EPYC).", "pydefect, finite-size charge corrections, 7 runs: 2 s each on 4 vCPUs (Intel Xeon), summing to 14 s.", "Its runs, timed or not, include those on the perfect crystal, and the semilocal search for the defect's structures."]}}